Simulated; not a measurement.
{"material": "amorphous SiO₂/largely crystalline HfO₂ with an oxide layer of 75% Nb and 25% Be", "family": "dipole layers between amorphous silica and largely crystalline hafnia", "design": {"dopant": "Nb", "codopant": "Be", "share": 25}, "added_cations_1e14_per_cm2": {"Be": 1.81, "Nb": 5.44}, "method": "Learned potentials made this structure. NEP89 quenched the two films, and PET-MAD relaxed them, and then, with every mass set to 25 u, melted the middle of the stack at 5000 K, held it at 3200 K for 4.5 ps, cooled it to 1400 K in 9 ps and then to 100 K, and relaxed it. r²SCAN at 500 eV (PAW, Γ point, dipole correction) then relaxed it for up to 12 steps, towards 0.12 eV/Å. Atoms tagged 0 stayed where the potentials put them, and those tagged 2 moved as one body. The undoped stacks' and crystalline oxides' values were calculated beforehand in the DFT code, with the same PAW files. A threshold shift is the vacuum step of a blank, which is the same stack with a layer of HfO₂, less this stack's.", "check_against_measurements": "This method missed its check: for six elements, differences between mean shifts were 0.32 V off, where 0.25 was allowed and predicting no change gives 0.44. That supports a large change's direction, and not its size. The other quantities are unchecked. No measured shift was compared for Be. No measured shift was compared for Nb.", "limits": "There is no silicon channel, gate metal or fixed charge, and the layer was put at the interface by hand. The potentials have no explicit long-range electrostatics. PET-MAD's energies favour large dipoles more than r²SCAN's do, so it probably exaggerates differences between layers. The slab's free faces can set its gap. The melt's height is fixed by an assumed volume for each oxide, which the added thickness mostly repeats.", "note": "This is one small glass. Its step scatters from glass to glass by 0.6 to 1.2 V, depending on the layer, so only the mean of many is a prediction. A state's shares are as the DFT code divides it among the atoms, and another division would give other shares.", "zero_of_the_shifts": "The blank only adds HfO₂ to HfO₂, which should shift nothing, yet its vacuum step lies 0.26 ± 0.05 V from that of the stack with no layer, for an unknown cause. So the zero of these shifts is unsure by about that much, and those from the blank were mostly more negative than the measured ones. This layer's mean shift is negative from the blank and positive from the stack with no layer, so the calculation doesn't show which way it moves a threshold.", "threshold_shift_of_all_cells_V": {"mean": -0.161, "standard_error": 0.064, "cells": 128, "mean_from_the_stack_with_no_layer": 0.104}, "r2SCAN": {"vacuum_step_hafnia_less_silica_eV": -0.995, "slab_gap_eV": 3.279, "highest_filled_state_shares": {"O": 0.95, "Si": 0.0, "Hf": 0.05, "Nb": 0.0, "Be": 0.0}, "lowest_empty_state_shares": {"O": 0.32, "Si": 0.0, "Hf": 0.04, "Nb": 0.64, "Be": 0.0}, "threshold_shift_V": -1.004, "largest_force_left_eV_per_angstrom": 0.065, "dopants": {"Be": {"effective_coordination_number": 3.38, "oxygen_bond_angstrom": 1.568, "share_of_its_oxygens_on_Si": 0.33, "share_of_its_oxygens_on_Hf": 0.17}, "Nb": {"effective_coordination_number": 4.62, "oxygen_bond_angstrom": 1.921, "share_of_its_oxygens_on_Si": 0.15, "share_of_its_oxygens_on_Hf": 0.62}}, "Si_O_Si_bridges": 45, "oxygens_on_one_Si": 6, "O_O_bonds": 0}, "HSE06_on_that_structure": {"vacuum_step_hafnia_less_silica_eV": -1.038, "slab_gap_eV": 4.344}, "structure_from_the_learned_potentials": {"cell_angstrom": [10.5, 10.5, 29.0], "elements": "O O O O Si O O Si O O O Si O O Si O O Si O O O O O O O O O O Si O Si O Si O O Si O Si O O O O Si O Si O O Si O O Si Si Si O O Si O O O O O Si Si O Si Si O Si Si Si O O O O O O O O O O O Hf Hf O Hf Hf O O O O O O O O O O O O O Hf O Hf O Hf O O O Hf O O O O Hf O O O O O Hf O Hf O Hf Hf Hf Hf Hf Hf Hf Hf O O O Hf Hf O O Hf O O O Hf O Hf O O Nb O Be Be O O O O Nb Nb Nb O O Nb O O O Nb O O O O O", "tags": "1011110101001111001100110100100110001000100101010101011100000001010010011121111122212121112221212222221212111222111122121121111121221222222211121111111111111111111111111", "positions_angstrom": [[1.228, 2.086, 9.609], [8.316, 8.392, 5.366], [9.984, 5.679, 15.332], [1.826, 0.755, 11.772], [1.516, 2.259, 11.188], [9.442, 4.735, 12.899], [6.318, 6.711, 5.187], [4.064, 3.528, 10.262], [1.421, 1.264, 5.441], [5.955, 1.07, 10.71], [6.534, 1.057, 5.866], [5.37, 5.598, 5.879], [3.982, 9.973, 10.065], [4.055, 4.917, 9.45], [8.845, 9.898, 11.075], [8.797, 3.472, 15.817], [9.181, 1.003, 5.507], [1.27, 0.757, 8.738], [7.795, 9.712, 12.263], [7.845, 2.685, 11.74], [0.269, 9.429, 5.642], [5.67, 9.144, 5.674], [8.299, 8.976, 9.855], [3.423, 7.472, 9.109], [2.613, 5.385, 7.482], [8.379, 7.121, 12.349], [7.86, 4.992, 8.043], [8.038, 2.604, 7.224], [7.706, 8.354, 13.217], [3.978, 0.631, 5.642], [2.709, 4.539, 6.098], [9.293, 5.87, 10.26], [3.743, 8.402, 10.424], [3.137, 3.019, 6.395], [5.168, 0.045, 7.939], [8.206, 8.943, 8.266], [1.216, 9.895, 9.556], [0.126, 0.5, 6.024], [1.202, 4.577, 5.505], [2.591, 0.856, 7.811], [2.76, 3.296, 11.273], [9.595, 8.329, 7.687], [6.825, 8.054, 5.948], [4.83, 7.761, 11.343], [2.78, 1.459, 6.31], [4.17, 2.177, 9.33], [8.992, 4.563, 5.704], [9.481, 6.05, 11.899], [10.44, 6.802, 5.713], [5.406, 3.593, 11.15], [10.389, 5.257, 6.186], [1.279, 9.848, 11.164], [3.793, 6.082, 8.322], [10.316, 9.422, 11.67], [9.258, 3.445, 9.574], [6.255, 2.353, 11.764], [3.939, 5.173, 5.21], [8.042, 10.459, 7.7], [7.034, 8.044, 7.577], [0.086, 0.824, 7.637], [4.993, 6.322, 7.279], [9.786, 8.22, 6.072], [7.77, 4.099, 6.694], [9.139, 0.889, 10.485], [9.235, 4.966, 8.913], [4.873, 0.696, 9.464], [6.305, 4.276, 6.035], [5.329, 0.082, 6.316], [9.187, 2.481, 10.853], [7.97, 1.132, 6.589], [10.423, 5.112, 7.821], [2.333, 8.606, 11.464], [2.295, 0.082, 16.501], [2.246, 2.079, 17.987], [5.834, 7.086, 23.759], [4.403, 8.836, 18.109], [9.864, 9.082, 18.181], [7.645, 1.749, 18.196], [8.364, 7.359, 16.669], [0.239, 2.003, 14.422], [8.597, 1.835, 21.996], [1.877, 8.832, 23.385], [4.463, 0.083, 22.286], [4.313, 5.067, 13.992], [9.71, 3.585, 22.286], [3.664, 3.556, 18.423], [5.875, 5.329, 21.803], [0.067, 2.731, 11.748], [9.945, 0.128, 20.156], [2.25, 5.178, 18.028], [8.276, 7.081, 23.811], [3.024, 0.082, 23.81], [3.348, 5.333, 21.998], [4.747, 0.087, 20.112], [0.583, 7.084, 23.757], [4.762, 3.477, 20.128], [5.834, 3.582, 23.761], [0.626, 8.831, 21.8], [3.024, 3.582, 23.813], [1.876, 5.332, 23.385], [8.275, 0.082, 23.809], [7.129, 8.831, 23.386], [0.778, 7.376, 16.799], [1.877, 1.83, 23.385], [10.158, 5.026, 17.944], [0.625, 5.333, 21.799], [7.212, 9.465, 17.965], [0.592, 8.745, 19.71], [10.101, 7.013, 20.2], [3.347, 1.834, 21.997], [8.599, 8.832, 21.996], [8.596, 5.333, 21.995], [8.791, 3.451, 18.514], [4.84, 5.322, 18.287], [3.272, 6.485, 16.229], [7.324, 3.584, 19.946], [8.275, 3.584, 23.813], [5.875, 1.824, 21.803], [0.858, 1.449, 16.35], [0.624, 1.824, 21.801], [3.443, 0.198, 18.151], [7.173, 7.173, 19.675], [7.127, 1.831, 23.387], [0.8, 5.362, 19.63], [9.86, 8.7, 15.987], [6.293, 5.44, 19.71], [6.129, 1.795, 19.733], [0.999, 1.884, 19.711], [4.462, 3.584, 22.289], [6.044, 8.838, 19.632], [3.024, 7.082, 23.811], [5.875, 8.83, 21.803], [1.991, 7.275, 19.395], [9.713, 0.083, 22.284], [7.127, 5.332, 23.387], [3.347, 8.832, 21.996], [0.584, 3.584, 23.755], [4.462, 7.084, 22.286], [5.835, 0.084, 23.759], [0.583, 0.083, 23.757], [1.064, 3.731, 15.889], [3.629, 6.954, 18.26], [10.028, 3.573, 20.138], [9.713, 7.083, 22.284], [6.215, 8.005, 13.61], [4.774, 1.765, 18.197], [8.559, 0.038, 18.564], [1.941, 10.446, 19.476], [3.517, 6.278, 14.67], [4.955, 7.764, 12.86], [0.851, 8.591, 14.395], [9.832, 0.163, 16.27], [3.58, 7.531, 13.644], [5.848, 2.444, 13.371], [8.258, 5.624, 16.293], [1.676, 7.474, 13.283], [10.071, 3.724, 14.512], [4.564, 3.459, 16.209], [7.339, 0.059, 20.114], [1.34, 5.702, 16.336], [4.69, 7.108, 20.111], [0.504, 6.629, 12.058], [10.209, 1.878, 18.132], [5.44, 3.891, 14.705], [7.499, 4.936, 17.889], [2.078, 3.63, 19.925], [6.825, 5.173, 15.134], [1.826, 5.904, 14.365], [8.65, 8.654, 14.47]]}, "structure_after_r2SCAN": {"cell_angstrom": [10.5, 10.5, 29.0], "elements": "O O O O Si O O Si O O O Si O O Si O O Si O O O O O O O O O O Si O Si O Si O O Si O Si O O O O Si O Si O O Si O O Si Si Si O O Si O O O O O Si Si O Si Si O Si Si Si O O O O O O O O O O O Hf Hf O Hf Hf O O O O O O O O O O O O O Hf O Hf O Hf O O O Hf O O O O Hf O O O O O Hf O Hf O Hf Hf Hf Hf Hf Hf Hf Hf O O O Hf Hf O O Hf O O O Hf O Hf O O Nb O Be Be O O O O Nb Nb Nb O O Nb O O O Nb O O O O O", "tags": "1011110101001111001100110100100110001000100101010101011100000001010010011121111122212121112221212222221212111222111122121121111121221222222211121111111111111111111111111", "positions_angstrom": [[1.252, 2.073, 9.635], [8.316, 8.392, 5.366], [10.238, 5.273, 15.036], [1.917, 0.691, 11.748], [1.612, 2.201, 11.2], [9.463, 4.639, 12.682], [6.318, 6.711, 5.187], [4.128, 3.522, 10.248], [1.421, 1.264, 5.441], [6.038, 1.015, 10.579], [6.534, 1.057, 5.866], [5.37, 5.598, 5.879], [3.967, 10.004, 10.036], [4.055, 4.929, 9.471], [8.918, 9.895, 11.05], [8.964, 3.138, 15.39], [9.181, 1.003, 5.507], [1.27, 0.757, 8.738], [7.865, 9.747, 12.237], [7.907, 2.594, 11.719], [0.269, 9.429, 5.642], [5.67, 9.144, 5.674], [8.321, 8.986, 9.849], [3.424, 7.485, 9.069], [2.613, 5.385, 7.482], [8.541, 7.147, 12.371], [7.86, 4.992, 8.043], [8.038, 2.604, 7.224], [7.797, 8.376, 13.182], [3.978, 0.631, 5.642], [2.709, 4.539, 6.098], [9.236, 5.932, 10.192], [3.803, 8.422, 10.36], [3.137, 3.019, 6.395], [5.168, 0.045, 7.939], [8.206, 8.943, 8.266], [1.236, 9.883, 9.532], [0.126, 0.5, 6.024], [1.202, 4.577, 5.505], [2.591, 0.856, 7.811], [2.85, 3.242, 11.29], [9.595, 8.329, 7.687], [6.825, 8.054, 5.948], [4.967, 7.811, 11.199], [2.78, 1.459, 6.31], [4.19, 2.182, 9.301], [8.992, 4.563, 5.704], [9.529, 6.012, 11.819], [10.44, 6.802, 5.713], [5.523, 3.544, 11.056], [10.389, 5.257, 6.186], [1.337, 9.796, 11.136], [3.793, 6.082, 8.322], [10.375, 9.381, 11.636], [9.331, 3.462, 9.606], [6.323, 2.254, 11.653], [3.939, 5.173, 5.21], [8.042, 10.459, 7.7], [7.034, 8.044, 7.577], [0.086, 0.824, 7.637], [4.993, 6.322, 7.279], [9.786, 8.22, 6.072], [7.77, 4.099, 6.694], [9.257, 0.88, 10.454], [9.235, 4.966, 8.913], [4.88, 0.698, 9.423], [6.305, 4.276, 6.035], [5.329, 0.082, 6.316], [9.264, 2.466, 10.854], [7.97, 1.132, 6.589], [10.423, 5.112, 7.821], [2.403, 8.557, 11.391], [2.529, -0.254, 16.213], [2.596, 1.758, 17.675], [6.19, 6.771, 23.443], [4.741, 8.53, 17.784], [10.147, 8.668, 17.925], [8.007, 1.453, 17.913], [8.621, 6.985, 16.278], [0.426, 1.621, 14.193], [8.953, 1.519, 21.68], [2.233, 8.516, 23.069], [4.819, -0.232, 21.97], [4.479, 4.879, 13.693], [10.067, 3.27, 21.97], [3.986, 3.248, 18.112], [6.231, 5.014, 21.487], [0.156, 2.671, 11.802], [10.271, -0.171, 19.813], [2.559, 4.872, 17.739], [8.632, 6.766, 23.495], [3.381, -0.233, 23.494], [3.704, 5.018, 21.681], [5.067, -0.22, 19.788], [0.94, 6.769, 23.441], [5.112, 3.172, 19.809], [6.19, 3.267, 23.444], [0.983, 8.516, 21.484], [3.381, 3.267, 23.497], [2.232, 5.017, 23.069], [8.632, -0.233, 23.493], [7.485, 8.516, 23.07], [0.97, 7.019, 16.447], [2.233, 1.515, 23.069], [10.499, 4.696, 17.629], [0.981, 5.018, 21.483], [7.56, 9.136, 17.627], [0.944, 8.435, 19.408], [10.46, 6.689, 19.89], [3.704, 1.518, 21.68], [8.955, 8.516, 21.68], [8.952, 5.018, 21.679], [9.116, 3.154, 18.268], [5.166, 5.013, 17.959], [3.518, 6.208, 15.942], [7.658, 3.274, 19.678], [8.632, 3.269, 23.497], [6.231, 1.509, 21.487], [1.138, 1.162, 16.086], [0.98, 1.508, 21.485], [3.773, -0.114, 17.817], [7.496, 6.862, 19.348], [7.484, 1.515, 23.071], [1.13, 5.054, 19.33], [10.051, 8.45, 15.788], [6.606, 5.129, 19.399], [6.467, 1.475, 19.415], [1.359, 1.59, 19.407], [4.818, 3.268, 21.973], [6.372, 8.523, 19.308], [3.381, 6.767, 23.494], [6.232, 8.515, 21.487], [2.322, 6.998, 19.032], [10.069, -0.232, 21.968], [7.484, 5.017, 23.071], [3.704, 8.517, 21.68], [0.941, 3.269, 23.439], [4.819, 6.769, 21.97], [6.191, -0.232, 23.443], [0.94, -0.232, 23.441], [1.31, 3.409, 15.505], [3.966, 6.649, 17.921], [10.375, 3.296, 19.856], [10.069, 6.768, 21.968], [6.307, 7.974, 13.519], [5.122, 1.451, 17.865], [8.899, -0.294, 18.233], [2.272, 10.135, 19.154], [3.685, 6.073, 14.383], [5.086, 7.717, 12.716], [0.952, 8.384, 14.188], [10.034, -0.08, 16.242], [3.721, 7.374, 13.427], [5.837, 2.204, 13.215], [8.494, 5.248, 15.951], [1.813, 7.274, 13.092], [10.281, 3.381, 14.156], [4.579, 3.219, 15.96], [7.648, -0.265, 19.789], [1.572, 5.356, 16.078], [5.023, 6.788, 19.794], [0.599, 6.508, 11.868], [10.593, 1.718, 17.842], [5.51, 3.672, 14.49], [7.83, 4.626, 17.605], [2.423, 3.316, 19.627], [6.953, 4.852, 14.911], [2.025, 5.68, 14.092], [8.702, 8.753, 14.436]]}, "run_times": ["melt and quench of 2 cells with the learned potential PET-MAD, 64 runs (169 atoms): 3,645 to 6,798 s each on 4 vCPUs (AMD EPYC).", "r²SCAN relaxation, 128 runs (169 atoms): 113 to 1,267 s each on 16 vCPUs (AMD EPYC, Intel Xeon).", "HSE06 single point, 4 runs (169 atoms): 490 to 841 s each on 16 vCPUs (AMD EPYC, Intel Xeon)."]}